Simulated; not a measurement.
{"formula": "Co3Ir2", "space_group": "C2/m", "property": "phonon spectrum", "method": {"name": "harmonic phonons by finite displacements in r²SCAN", "program": "13 for the dynamical matrices, with our own scripts for the force constants, their interpolation and the sums", "known_error": "In our tests on crystals that r²SCAN makes magnetic metals, the highest optical frequency at Γ, without any longitudinal shift, was typically 4% from the measured one and at worst 19% (12 crystals), but it gave a stable ferromagnet (hcp Co) a large imaginary mode in two programs. Those tests had phonopy's usual interpolation, and not this one, which hasn't been tested against measurement. It's least sure for the softest sound waves, which it can make too stiff or too soft, and so for the displacements, above all in layers, chains or molecules."}, "notes": ["The force constants are from frozen waves at 14 distinct wavevectors, on a superlattice that is at least 11 Å across.", "The electrons are smeared by 0.15 eV, which weakens any anomaly that comes from the Fermi surface.", "The sums over the modes are given whether or not the crystal survives to each temperature, and leave out anharmonicity, thermal expansion, the electrons' part and the spins' part.", "The k-points can move a metal's low modes far: in our tests a denser mesh raised one by half in one metal, and made a large imaginary one real in another.", "An instability that the Fermi surface causes between the calculated wavevectors could be missed, as could a weak one to a uniform strain.", "The Debye temperature is that of a Debye spectrum with the same mean frequency, and can lie far from the usual one, which rests on the sound waves.", "Wavevectors q are in the reciprocal axes of the conventional cell.", "The values leave out spin–orbit coupling.", "The remaining notes are on the crystal's structure and ground state.", "r²SCAN puts the magnetic metals Cr, Fe and Co too low in energy beside many of their compounds, so one that has been made can seem unstable, most of all where that element is among its competing phases.", "r²SCAN can give a metal moments that are too large, or that the real one lacks, and can choose the wrong order."], "structure": {"cell": {"a": 8.218, "b": 3.664, "c": 5.811, "beta": 134.43}, "sites": [["Co", "2a", 0, 0, 0], ["Co", "4i", 0.2032, 0, 0.5991], ["Ir", "4i", 0.4037, 0, 0.2041]], "relaxed_in": "r²SCAN", "starting_structure": "a calculated one from the Alexandria database"}, "values": {"has_imaginary_modes": false, "highest_frequency_cm-1": 248, "optical_frequencies_at_gamma_cm-1": [116, 140, 156, 178, 182, 190, 199, 203, 205, 206, 211, 233], "frequencies_at_zone_boundary_cm-1": {"q = (1, 0, 1/2)": [71, 92, 115, 122, 124, 139, 167, 174, 189, 194, 203, 204, 207, 213, 240], "q = (0, 0, 1/2)": [78, 96, 101, 128, 144, 149, 163, 179, 179, 189, 191, 199, 206, 217, 245], "q = (1/2, 1/2, 1/2)": [83, 92, 101, 116, 121, 148, 157, 179, 184, 192, 199, 221, 223, 224, 233], "q = (1/2, 1/2, 0)": [85, 89, 97, 106, 151, 151, 160, 177, 185, 185, 198, 218, 221, 221, 242], "q = (1, 0, 0)": [98, 104, 112, 124, 141, 146, 166, 174, 181, 182, 193, 197, 198, 212, 246]}, "dispersion_cm-1": {"(ζ, 0, 0)": {"ζ = 0": [0, 0, 0, 116, 140, 156, 178, 182, 190, 199, 203, 205, 206, 211, 233], "ζ = 1/4*": [40, 43, 67, 114, 137, 154, 172, 179, 189, 196, 202, 203, 207, 211, 234], "ζ = 1/2": [74, 80, 104, 123, 131, 152, 163, 174, 185, 188, 202, 203, 203, 210, 235], "ζ = 3/4*": [96, 101, 104, 125, 137, 153, 161, 173, 180, 185, 197, 199, 200, 211, 242], "ζ = 1": [98, 104, 112, 124, 141, 146, 166, 174, 181, 182, 193, 197, 198, 212, 246]}, "(0, ζ, 0)": {"ζ = 0": [0, 0, 0, 116, 140, 156, 178, 182, 190, 199, 203, 205, 206, 211, 233], "ζ = 1/4*": [63, 70, 91, 108, 131, 151, 165, 179, 181, 187, 200, 216, 220, 220, 233], "ζ = 1/2": [93, 103, 104, 113, 124, 153, 155, 172, 179, 193, 194, 217, 221, 227, 232], "ζ = 3/4*": [96, 98, 107, 124, 135, 137, 160, 173, 173, 189, 196, 212, 213, 231, 241], "ζ = 1": [98, 104, 112, 124, 141, 146, 166, 174, 181, 182, 193, 197, 198, 212, 246]}, "(0, 0, ζ)": {"ζ = 0": [0, 0, 0, 116, 140, 156, 178, 182, 190, 199, 203, 205, 206, 211, 233], "ζ = 1/8*": [25, 34, 52, 115, 139, 155, 174, 181, 190, 199, 200, 203, 209, 210, 234], "ζ = 1/4*": [48, 65, 95, 112, 136, 155, 165, 179, 190, 193, 199, 203, 206, 213, 238], "ζ = 3/8*": [67, 90, 101, 131, 132, 155, 158, 178, 185, 188, 196, 201, 206, 215, 243], "ζ = 1/2": [78, 96, 101, 128, 144, 149, 163, 179, 179, 189, 191, 199, 206, 217, 245]}}, "density_of_states": {"bin_width_cm-1": 20, "percent_of_modes": [0, 0, 1, 3, 11, 10, 8, 10, 11, 18, 16, 11, 2]}, "mean_frequency_cm-1": 164, "mean_frequency_by_element_cm-1": {"Co": 189, "Ir": 126}, "debye_temperature_of_the_mean_frequency_K": 314, "widest_gap_cm-1": 0, "zero_point_energy_meV_per_atom": 30.5, "vibrational_free_energy_meV_per_atom": {"50 K": 30, "100 K": 27, "200 K": 9, "298 K": -20, "600 K": -153, "1000 K": -388}, "vibrational_entropy_J_per_K_mol_atoms": {"50 K": 2.6, "100 K": 10.3, "200 K": 23.8, "298 K": 32.9, "600 K": 49.9, "1000 K": 62.5}, "isochoric_heat_capacity_J_per_K_mol_atoms": {"50 K": 6.4, "100 K": 15.9, "200 K": 22.1, "298 K": 23.6, "600 K": 24.6, "1000 K": 24.8}, "isochoric_specific_heat_at_298_K_J_per_g_K": 0.21, "mean_on_site_force_constant_N_per_m": {"Co": 129, "Ir": 200}, "rms_displacement_along_one_axis_at_298_K_Å": {"Co": 0.068, "Ir": 0.06}, "rms_displacement_along_one_axis_at_0_K_Å": {"Co": 0.04, "Ir": 0.028}, "rms_displacement_by_axis_at_298_K_Å": {"Co": {"a": 0.066, "b": 0.068, "c": 0.068}, "Ir": {"a": 0.064, "b": 0.061, "c": 0.06}}}, "ground_state": {"method": "r²SCAN", "program": "dft", "energy_above_hull_meV_per_atom": 68, "magnetic_order": "ferromagnetic"}, "notes_on_the_results": {"notes": ["For the interpolation, each force constant is shared among its pair's periodic images, with weights that fall as the seventh power of their distance, and the shares are then adjusted to meet Born and Huang's conditions of rotational invariance and zero stress. That leaves the modes at the superlattice's own wavevectors as they were calculated.", "The structure was relaxed with older ones.", "The zone's boundary is listed only where a wave doubles the cell. The softest mode there has 89% of its kinetic energy on Ir and 11% on Co. Ir moves furthest.", "The spectrum has no gap wider than 6 cm⁻¹.", "The forces are those of its calculated ferromagnetic order at 0 K.", "The dispersion's lines are in the reciprocal axes of the conventional cell, and run from Γ up to the wave that doubles the primitive cell. A point with * is interpolated, which is least sure for the lowest branches, and can make a real mode imaginary, or an imaginary one real."]}, "run_times": {"this_property": ["r²SCAN single point, 97 runs (spin-polarised): from 27 s (5 atoms, 1,600 k-points) to 15 min (20 atoms, 400 k-points) on 16 vCPUs, summing to 7.2 h.", "r²SCAN single point, 2 runs (5 atoms, 1,600 k-points, spin-polarised): 4.0 to 4.2 min each on 8 vCPUs (Intel Xeon).", "phonopy, phonon spectrum and thermal properties from given force constants, 2 runs (5 atoms): 2 to 3 s each on 1 vCPU (Intel Xeon).", "phonopy, phonon density of states from given force constants (5 atoms): 2 s on 1 vCPU (Intel Xeon).", "phonopy, phonon dispersion from given force constants (5 atoms): 1 s on 1 vCPU (Intel Xeon).", "Together these used 117 vCPU-hours."]}}